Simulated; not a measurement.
{"formula": "NaMoO2(AsO4)", "space_group": "Pca2_1", "property": "band gap", "method": {"name": "HSE06, without phonons or spin–orbit coupling, but for the values that name the coupling", "program": "dft"}, "notes": ["Coordinates of k are in the reciprocal axes of the conventional cell."], "structure": {"cell": {"a": 15.149, "b": 6.555, "c": 10.07}, "sites": [["Na", "4a", 0.0567, 0.2376, 0], ["Na", "4a", 0.1905, 0.7263, 0.0339], ["Mo", "4a", 0.1007, 0.4871, 0.337], ["Mo", "4a", 0.1485, 0.9836, 0.7026], ["As", "4a", 0.1035, 0.4903, 0.6792], ["As", "4a", 0.1463, 0.9834, 0.3596], ["O", "4a", 0.0453, 0.4988, 0.5392], ["O", "4a", 0.0412, 0.4984, 0.817], ["O", "4a", 0.0459, 0.9581, 0.634], ["O", "4a", 0.0719, 0.7901, 0.3478], ["O", "4a", 0.0817, 0.1962, 0.358], ["O", "4a", 0.1215, 0.4811, 0.1692], ["O", "4a", 0.1273, 0.9786, 0.8702], ["O", "4a", 0.167, 0.2764, 0.6854], ["O", "4a", 0.1783, 0.6835, 0.6881], ["O", "4a", 0.2032, 0.5182, 0.4046], ["O", "4a", 0.204, 0.9756, 0.5002], ["O", "4a", 0.2095, 0.9792, 0.2229]], "relaxed_in": "r²SCAN", "starting_structure": "a calculated one from the Materials Project"}, "values": {"band_gap_eV": 4.22, "gap_type": "indirect", "valence_top_at": "Γ", "conduction_bottom_at": "zone-boundary point k = (0, 0.5, 0)", "least_direct_gap_eV": 4.34, "least_direct_gap_at": "zone-boundary point k = (0, 0.5, 0)", "band_gap_with_spin_orbit_eV": 4.21}, "ground_state": {"method": "r²SCAN", "program": "dft", "energy_above_hull_meV_per_atom": 0, "band_gap_eV": 3.03, "magnetic_order": "none"}, "notes_on_the_results": {"notes": ["The gap with spin–orbit coupling is HSE06's, less the 0.01 eV that the coupling takes from the gap in r²SCAN on this structure."], "on_the_method": {"known_error": "In our tests on 35 oxides of early transition metals to which it gave over 4 eV, HSE06's gap was always wider than the measured one, mostly an edge of absorption, by 1.0 eV on average."}}, "run_times": {"this_property": ["HSE06 single point with band energies (72 atoms, 6 k-points, bands at 6 k-points): 50 s on 32 vCPUs (AMD EPYC).", "r²SCAN+SOC single point with band energies (72 atoms, 12 k-points, with a search for the band edges over many further k-points): 13 min on 16 vCPUs (Intel Xeon).", "Together these used 3.9 vCPU-hours.", "Of these, the runs added for a study of the band edges with spin–orbit coupling (methods run: r²SCAN+SOC) used 3.5 vCPU-hours.", "A calculation may also rest on runs that weren't added for it."]}}